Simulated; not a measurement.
{"formula": "KCuMnTe3", "space_group": "P2_1/m", "property": "orbital make-up of the electronic states", "method": {"name": "r²SCAN+rVV10, with Löwdin's projections of the states", "program": "our DFT code", "known_error": "In our tests on 61 crystals, our DFT code and VASP agreed within 0.05 eV on a centre and 1 point on a share nine times in ten, but another choice of orbitals often changes a share by 10 to 60% of itself, and typically moves a centre by 0.1 eV, or by 0.3 for an early metal's d and 0.7 for a metal's p."}, "notes": ["Our DFT code projects the states on free atoms' orbitals, made orthogonal by Löwdin's method, and our own script averages over energy, so counts and shares are approximate.", "A shell's centre is the mean energy of the middle 80% of its filled states, over all its element's atoms, and its marks are the means around their 10% and 90% points. Its count includes its share of the bonds, so a formally empty shell has one too.", "Energies are from the Fermi level, and states are counted down to −12 eV, or −17 for K 3p, Te 5s and Te 5p. A shell may have gaps between its marks, so its centre is a mean and needn't be a level. Weight in a distant band can pull a mark far out, and the centre too.", "Densities of states are of both spins, and are converged to about 5%, except beside narrow peaks and in dips. Those at the Fermi level are averaged over about 0.1 eV, so beside a steep edge they take in its tail.", "The empty d shell of K isn't projected on, though those of Ca, Sr and Ba are. So the other atoms' figures take in part of that weight, and can read up to about a fifth higher than they would beside one of those three.", "The rest of the states lies in shells that aren't named, such as most elements' outer s, or in no orbital, as between the atoms. Most metals' empty p shells aren't projected on, so their neighbours' counts and shares take in part of that weight.", "These states are calculated without spin–orbit coupling, which would split Te 5p.", "The remaining notes are on the crystal's structure and ground state.", "r²SCAN+rVV10 can give a metal moments that are too large, or that the real one lacks, and can choose the wrong order."], "values": {"filled_shells": {"K 3p": {"electrons_per_atom": 6.0, "centre_eV": -14.53, "lower_mark_eV": -14.6, "upper_mark_eV": -14.5}, "Cu 3d": {"electrons_per_atom": 9.8, "centre_eV": -2.61, "lower_mark_eV": -3.7, "upper_mark_eV": -1.3}, "Mn 3d": {"electrons_per_atom": 5.5, "centre_eV": -3.53, "lower_mark_eV": -4.6, "upper_mark_eV": -1.9}, "Te 5s": {"electrons_per_atom": 1.9, "centre_eV": -11.28, "lower_mark_eV": -12.1, "upper_mark_eV": -8.5}, "Te 5p": {"electrons_per_atom": 4.7, "centre_eV": -2.8, "lower_mark_eV": -4.9, "upper_mark_eV": -0.8}}, "states_at_the_fermi_level_per_eV_per_atom": 0.47, "mean_states_per_eV_per_atom_in_ranges_from_the_fermi_level": {"−1.5 to 0 eV": 0.61, "−0.3 to 0 eV": 0.37, "0 to 0.3 eV": 0.41, "0 to 1.5 eV": 0.32}, "shares_at_the_fermi_level_percent": {"Te 5p": 71, "Mn 3d": 14, "Cu 3d": 8, "Te 5s": 1, "the rest": 5}, "states_at_the_fermi_level_per_eV_per_atom_of_its_element": {"Cu 3d": 0.22, "Mn 3d": 0.4, "Te 5s": 0.014, "Te 5p": 0.66}}, "structure": {"cell": {"a": 9.062, "b": 4.031, "c": 9.865, "beta": 111.02}, "sites": [["K", "2e", 0.2181, 0.25, 0.2609], ["Cu", "2e", 0.0682, 0.25, 0.587], ["Mn", "2e", 0.6817, 0.25, 0.1518], ["Te", "2e", 0.1204, 0.25, 0.8682], ["Te", "2e", 0.5321, 0.25, 0.8568], ["Te", "2e", 0.7646, 0.25, 0.4462]], "relaxed_in": "r²SCAN+rVV10", "starting_structure": "a calculated one from the Alexandria database"}, "ground_state": {"method": "r²SCAN+rVV10", "program": "our DFT code", "energy_above_hull_meV_per_atom": 35, "magnetic_order": "ferromagnetic"}, "notes_on_the_results": {"notes": ["Within 1.5 eV of the Fermi level the density of states, per eV and atom and averaged over about 0.1 eV, is highest (1.06) at −1.00 eV. Within 1.5 eV of the Fermi level it is lowest (0.081) at +0.95 eV."]}, "run_times": {"this_property": ["Our DFT code, r²SCAN+rVV10 single point with density of states (12 atoms, 180 k-points, 896-point k-mesh for the density of states, spin-polarised): 3.3 min on 16 vCPUs (Intel Xeon)."]}}